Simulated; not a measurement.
{"formula": "Ir12In2Si7", "space_group": "P-6", "property": "optical response and colour of a metal", "method": {"name": "r²SCAN", "program": "dft", "known_error": "In our tests on 21 metals, its reflectance near 633 nm missed the measured one by 4 percentage points in the median, but by 19 to 28 in copper, TiN and AuAl₂, and in an earlier test by 38 in VN."}, "notes": ["The spectrum is that of independent particles, without local fields or spin–orbit coupling. The free electrons' damping isn't calculated, but taken as 0.1 eV. The transitions between bands are smeared by 0.1 eV, and their lifetimes, which would smooth peaks and dips, are left out.", "A reflectance is a flat surface's at normal incidence, and the colour is that of its mirror reflection in daylight. They and ε are means over polarisations. The film is free-standing and has that mean ε, and the sunlight is AM1.5G. The sphere is far smaller than the wavelength, and a value for a range is a mean over photon energy.", "The lowest plasmon is taken as the first energy at which ε₁ rises through zero with an ε₂ under 2, or under 5 if that zero is sharp. The strongest peak of energy loss can lie far higher. Over 8 eV ε₁ often grazes zero, so the plasmon can be many eV wide, and another zero could have counted. Its energy hasn't been tested against measurement."], "structure": {"cell": {"a": 9.798, "c": 3.725}, "sites": [["Ir", "3j", 0.1208, 0.4116, 0], ["Ir", "3j", 0.3987, 0.2102, 0], ["Ir", "3k", 0.0444, 0.7846, 0.5], ["Ir", "3k", 0.5315, 0.0858, 0.5], ["In", "1a", 0, 0, 0], ["In", "1d", "1/3", "2/3", 0.5], ["Si", "1e", "2/3", "1/3", 0], ["Si", "3j", 0.0657, 0.6241, 0], ["Si", "3k", 0.2644, 0.0377, 0.5]], "relaxed_in": "r²SCAN", "starting_structure": "a calculated one from the Alexandria database"}, "values": {"unscreened_plasma_energy_of_free_electrons_eV": 1.47, "least_unscreened_plasma_energy_over_polarisations_eV": 1.4, "polarisation_of_plasmon_and_onset": "none, as they are those of the mean ε", "lowest_plasmon_eV": 23.4, "interband_onset_eV": null, "reflectance_percent": {"450 nm": 50, "550 nm": 49, "633 nm": 52, "650 nm": 52}, "permittivity_at_633_nm": {"ε1": 4.8, "ε2": 21}, "interband_ε2": {"0.5 eV": 53, "0.75 eV": 48, "1 eV": 43, "1.25 eV": 33, "1.5 eV": 31, "2 eV": 21, "3 eV": 18, "5 eV": 9.9}, "colour_CIELAB": {"L*": 76, "a*": 1, "b*": 0, "C*": 1}, "sunlight_absorbed_by_an_opaque_piece_percent": 45, "daylight_through_a_10_nm_film_percent": 22, "width_of_hyperbolic_range_eV": 0.0, "absorption_of_a_small_sphere_in_water_um2_per_um3": {"400 to 700 nm": 11, "700 to 1350 nm": 3.9}, "mean_interband_ε2_from_800_to_2500_nm": 41}, "ground_state": {"method": "r²SCAN", "program": "dft", "energy_above_hull_meV_per_atom": 83, "magnetic_order": "none"}, "notes_on_the_results": {"notes": ["The free electrons' plasma energy is 1.47 eV (1.5 across c and 1.4 along c). The mean ε₁ first rises through zero at 3.37 eV, but with an ε₂ of 15 that is too damped to count as a plasmon. The lowest zero that is sharp, or has little loss, is the plasmon at 23.40 eV.", "The mean ε₂ of the transitions between bands is already over 1 at 0.3 eV, the lowest energy that is looked at, so no onset is given. A clear window, in which it stays under 1 just above the plasmon, is looked for only where the plasmon lies under 5 eV.", "The absorption of a small sphere of it in water has no strong, clear peak between 0.5 and 5 eV, but rises to 42 μm² per μm³ by 5 eV. The sphere's plasmon needs ε₁ near −3.5 and a small ε₂.", "From 3.26 eV to 4.11 eV, ε₁ is negative for one polarisation and positive for another, and that is the widest of several such stretches. But to count as hyperbolic it has to be larger in size than ε₂ in both, and no such range is 0.05 eV wide. Within that stretch it comes nearest at 3.87 eV, where ε is −1.1 + 12i across c and 1.0 + 11i along c."]}, "run_times": {"this_property": ["r²SCAN single point with independent-particle optics (21 atoms, 300 k-points, 285 bands, k·p interpolation between the k-points): 2.2 min on 16 vCPUs (Intel Xeon)."]}}